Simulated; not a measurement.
{"formula": "Tl2GeI2Cl2", "space_group": "I4/mmm", "property": "effective masses", "method": {"name": "r²SCAN+rVV10 without spin–orbit coupling or phonons, as the bare bands' conductivity masses, averaged over each edge's carriers at 300 K", "program": "The DFT code and BoltzTraP2 26.3.1", "known_error": "In our tests against HSE06 with spin–orbit coupling, r²SCAN's mean masses were 8% off for the electrons of 12 semiconductors and 13% off for the holes of nine, which were mostly too light."}, "notes": ["A carrier's mass is the harmonic mean over directions.", "The distance to the next band is the least at one k-point, among the states within 0.1 eV of the edge.", "Spin–orbit coupling on its heavy atoms can change the masses markedly.", "Coordinates of k are in the reciprocal axes of the conventional cell.", "The remaining notes are on the crystal's structure and ground state.", "Without spin–orbit coupling, the gap in r²SCAN+rVV10 of a halide of Tl or Pb is typically about 10% too narrow."], "structure": {"cell": {"a": 5.139, "c": 17.47}, "sites": [["Tl", "4e", 0, 0, 0.3678], ["Ge", "2a", 0, 0, 0], ["I", "4e", 0, 0, 0.1713], ["Cl", "4c", 0, 0.5, 0]], "relaxed_in": "r²SCAN+rVV10", "starting_structure": "a calculated one from the Open Quantum Materials Database"}, "values": {"electron_mass_mₑ": 0.31, "electron_masses_by_direction_mₑ": {"in the ab plane": 0.21, "along c": 4.8}, "electron_density_of_states_mass_mₑ": 0.82, "effective_density_of_conduction_states_at_300_K_per_cm3": 1.9e+19, "conduction_bottom_at": "zone-boundary point k = (0.5, 0.5, 0)", "distance_to_the_next_conduction_band_eV": 0.0, "hole_mass_mₑ": 0.2, "hole_masses_by_direction_mₑ": {"in the ab plane": 0.13, "along c": 2.8}, "hole_density_of_states_mass_mₑ": 0.46, "effective_density_of_valence_states_at_300_K_per_cm3": 7.9e+18, "valence_top_at": "zone-boundary point k = (0.5, 0.5, 0)", "distance_to_the_next_valence_band_eV": 1.83}, "ground_state": {"method": "r²SCAN+rVV10", "program": "dft", "energy_above_hull_meV_per_atom": 17, "magnetic_order": "none"}, "run_times": {"this_property": ["r²SCAN+rVV10 single point with band energies (7 atoms, 75 k-points, bands at 30 k-points): 10 s on 4 vCPUs (Intel Xeon).", "r²SCAN+rVV10 single point with band energies, 5 runs (7 atoms, 75 k-points): from 8 s (bands at 120 k-points) to 17 s (bands at 320 k-points) on 16 vCPUs (Intel Xeon), summing to 56 s.", "BoltzTraP2, band interpolation and Boltzmann transport (7 atoms, 3 bands, 574 irreducible k-points): 14 s on 4 vCPUs (AMD EPYC).", "Together these used 17 vCPU-minutes."]}}